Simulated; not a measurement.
{"subject": "A step of wet etching: the Ge–F bond of Ge(OH)₃–F, attacked in water by H₃O⁺ (hydrolysis), with 3 further water molecules", "context": "The molecule can be a dissolved product of etching. The etchant is met in acid baths. Clusters and etchants are crossed systematically, so this needn't be a workable etch, and one step's rate isn't a film's etch rate.", "cluster_smiles": "[OH][Ge:1]([OH])([OH])[F:2]", "etchant_smiles": "[OH3+:3]", "numbered_atoms": "1 is the centre, 2 leaves it, and 3 or an atom like it attacks. Protons on N, O, S and halogens are free to move, so the names are of the starting forms.", "total_charge": 1, "method": {"search": "A learned potential (OrbMol-v2), with a correction for the solvent that we fitted to DFT, searched at random for the complexes, intermediates and saddles, with protons passing directly or by way of the other molecules. It kept only paths on which the named etchant breaks the named bond, though a water may bind the centre too, and which leave the cluster's other bonds whole. So an attack by another of the molecules, on another bond or on a capping group may be faster. Most of that search ran on a quicker network that we taught to copy the potential, which then refined the lowest. All structures are closed shells, so no path by way of radicals, or of the solid's own electrons and holes, was searched.", "structures_and_vibrations": "B3LYP-D4 in PySCF, in a C-PCM continuum of water with SMD's radii (but at least 2 Å for metals), then converged the lowest candidates, followed each saddle downhill to both its ends by relaxations in short steps, and gave the vibrations, by differences of its forces. Its basis is def2-SVP on H to F, and def2-TZVP on heavier atoms without the main groups' f functions, with diffuse functions on N, chalcogens and halogens. Every structure, vibration and energy here is from DFT or beyond. ", "energies": "Final energies are single points by PySCF, in the def2-TZVPD basis with density fitting, in SMD's continuum of water at 25 °C, with SMD18's radii for Br and I and at least 2 Å for each metal. Elements past Kr have def2's scalar-relativistic core potentials, and there is no other relativity, no spin–orbit coupling and no counterpoise correction. The second continuum is C-PCM, with 1.2 times the van der Waals radii (1.32 Å for H, and at least 2.4 Å for metals) and no surface tensions. The values in a vacuum are on the same structures. There most ions with two or more negative charges don't bind their last electrons, which only the basis holds in. CCSD(T) is a composite estimate of its basis limit in a vacuum, with ωB97M-V's solvation energy added: Hartree–Fock in quadruple zeta, MP2's correlation extrapolated from triple and quadruple zeta (both by PySCF), and Psi4's DLPNO-CCSD(T) less its local MP2 in triple zeta, with its normal cut-offs, but for a tight one on pairs and looser ones on triples. The bases are jun-cc-pV(n+d)Z for H, B to F and Al to Cl, cc-pwCVnZ for the d block, and aug-cc-pwCVnZ less its highest diffuse shell for the heavier p block, with core potentials from Cu on. The d block's outer cores and the heavier p block's d shells are correlated, and other cores are frozen. On 14 small reactions of ours, the local approximation was 0.014 eV (0.6% of their mean size) from canonical CCSD(T) on average, and at most 0.04 eV (3%), and bound every complex a little too weakly.", "charges_and_bond_orders": "Charges, Wiberg's bond orders (both in intrinsic atomic orbitals) and frontier levels are ωB97M-V's in SMD. Atoms are numbered by their lines in that point's own structure, and angles are in degrees.", "free_energies": "A free energy adds to each method's energy the zero-point and thermal terms of a rigid rotor and harmonic oscillator, with Grimme's free-rotor entropy for soft modes, at 1 mol/L. Each state is the lowest arrangement that was found for it, with no symmetry number or entropy of conformers, so values are for one bond. Changes of conformer and of hydrogen bonds, the moves of protons away from an intermediate's centre or within the reactants' and products' complexes, and a metal's uptake of water are all taken to be fast.", "barriers_and_rates": "The barrier is the largest rise in free energy along the path, from the separate reactants, their complex, or any intermediate that is reached before that rise's top. B3LYP-D4, with estimated thermal terms, judges which minima off the path are so reached. But where such a minimum seemed deep enough to raise the barrier, and its way in lay within about 30 kJ/mol of that top, ωB97M-V at 25 °C settles it for all methods. Every method's barrier is along the path that is lowest by ωB97M-V, which needn't be its own lowest. Rates are Eyring's, with no tunnelling or recrossing. The continuum is that of pure water at 25 °C at every temperature, which is a rough stand-in for a hot or concentrated bath, and its own entropy is counted in the energy. Bringing molecules together costs a gas's entropy here, so a barrier from the separate reactants probably grows too fast with temperature, by roughly 15 kJ/mol in 100 K, and these rates give no reliable activation energy."}, "known_errors": "These calculations missed their check against measurements, in every method. On 31 measured rates of molecules in water, ωB97M-V's barriers are 13 kJ/mol (17%) off on average, which is over a hundredfold in rate. It orders 49 of 53 clearly different pairs of molecules' rates rightly, but its differences are about as far off as the measured ones are large. Against 19 etch rates of Si, Ge and their compounds, each taken as one site's barrier, it's 27 kJ/mol (30%) off, and orders only 16 of 21 clear pairs rightly, so it doesn't predict selectivities. Its 22 activation energies are 30 kJ/mol (51%) too low on average. No molecule tested an oxidation, fluoride's attack on Si, or any bond of Si or Ge but Si–O, and nothing tested HfO₂, ZrO₂, a low-k film or any III–V compound but AlN. H₃O⁺ has to stay beside the bond, and one of its own few waters attacks, so its barrier is probably higher than in a bath. Water's own path also runs in such a bath, so a barrier above water's doesn't mean that this etchant slows the step. In our own tests, three new searches in place of the one, with an earlier and less thorough way of following them up, moved 102 barriers by 4 kJ/mol (6%) on average, 13 of them by over 10, and by at most 26. Converging and vibrating the structures again in a triple-zeta basis on every atom moved 21 smaller cases' barriers by 1.2 kJ/mol (1.4%) on average, and by at most 4. The forces leave out the grid's response. Adding it, on a finer grid, moved 34 structures' free energies by 0.3 kJ/mol on average (0.4% of a typical barrier), and by at most 3.", "separate_reactants": {"about": "The zero of every level is the cluster alone at 1 mol/L, and the etchant together with its waters at 1 mol/L, each in the continuum.", "cluster": {"centre": "Ge2", "centre's_charge": 1.87, "centre's_neighbours": [{"atoms": "Ge2–F5", "group": "F, which leaves", "length_ang": 1.766, "bond_order": 0.61, "charge": -0.58, "hydrogen_bonds_accepted": 0}, {"atoms": "Ge2–O1", "group": "OH", "length_ang": 1.754, "bond_order": 0.82, "charge": -0.86, "hydrogen_bonds_accepted": 0, "angle_from_the_leaving_atom": 110}, {"atoms": "Ge2–O3", "group": "OH", "length_ang": 1.759, "bond_order": 0.81, "charge": -0.86, "hydrogen_bonds_accepted": 0, "angle_from_the_leaving_atom": 108}, {"atoms": "Ge2–O4", "group": "OH", "length_ang": 1.763, "bond_order": 0.8, "charge": -0.86, "hydrogen_bonds_accepted": 0, "angle_from_the_leaving_atom": 107}], "highest_filled_eV": -11.936, "lowest_empty_eV": 0.411}, "etchant_with_its_waters": {"molecules": "H₃O⁺ + 3 H₂O", "highest_filled_eV": -12.24, "imaginary_modes_counted_as_real_per_cm": ["30i"]}}, "mechanism": "associative: the centre takes a new group, and the bond breaks afterwards", "lowest_path_found": [{"point": "the reactants' complex", "molecules": "GeH₃O₃F + H₃O⁺ + 3 H₂O", "energy_without_thermal_terms_by_ωB97M-V_kJ_per_mol": -39.6, "centre": "Ge2", "centre's_charge": 1.87, "centre's_neighbours": [{"atoms": "Ge2–F5", "group": "F, which leaves", "length_ang": 1.757, "bond_order": 0.63, "charge": -0.57, "hydrogen_bonds_accepted": 0}, {"atoms": "Ge2–O1", "group": "OH", "length_ang": 1.767, "bond_order": 0.77, "charge": -0.83, "hydrogen_bonds_accepted": 1, "angle_from_the_leaving_atom": 107}, {"atoms": "Ge2–O3", "group": "OH", "length_ang": 1.771, "bond_order": 0.77, "charge": -0.83, "hydrogen_bonds_accepted": 1, "angle_from_the_leaving_atom": 108}, {"atoms": "Ge2–O4", "group": "OH", "length_ang": 1.744, "bond_order": 0.85, "charge": -0.86, "hydrogen_bonds_accepted": 0, "angle_from_the_leaving_atom": 104}]}, {"point": "saddle 1", "what": "Between the two ends of its descents, Ge2–O8 forms.", "unstable_mode_per_cm": "63i", "that_mode_mostly_changes": ["Ge2–O8"], "free_energy_at_25_C_kJ_per_mol": {"ωB97M-V": 38.9, "PBE0-D3(BJ)": 38.1, "r²SCAN-D4": 35.1, "LC-ωPBE-D3(BJ)": 44.5, "ωB97M-V in C-PCM": 38.5}, "energy_without_thermal_terms_by_ωB97M-V_kJ_per_mol": -30.2, "centre": "Ge2", "centre's_charge": 1.85, "centre's_neighbours": [{"atoms": "Ge2–F5", "group": "F, which leaves", "length_ang": 1.758, "bond_order": 0.63, "charge": -0.58, "hydrogen_bonds_accepted": 0}, {"atoms": "Ge2–O1", "group": "OH", "length_ang": 1.759, "bond_order": 0.81, "charge": -0.85, "hydrogen_bonds_accepted": 0, "angle_from_the_leaving_atom": 101}, {"atoms": "Ge2–O3", "group": "OH", "length_ang": 1.779, "bond_order": 0.73, "charge": -0.81, "hydrogen_bonds_accepted": 1, "angle_from_the_leaving_atom": 105}, {"atoms": "Ge2–O4", "group": "OH", "length_ang": 1.766, "bond_order": 0.78, "charge": -0.83, "hydrogen_bonds_accepted": 1, "angle_from_the_leaving_atom": 102}, {"atoms": "Ge2–O8", "group": "OH₂", "length_ang": 2.765, "bond_order": 0.08, "charge": -0.78, "hydrogen_bonds_accepted": 0, "angle_from_the_leaving_atom": 170}]}, {"point": "intermediate 1", "what": "an adduct", "molecules": "GeH₅O₄F + H₃O⁺ + 2 H₂O", "free_energy_at_25_C_kJ_per_mol": {"ωB97M-V": 33.0, "PBE0-D3(BJ)": 33.1, "LC-ωPBE-D3(BJ)": 38.2, "ωB97M-V in C-PCM": 40.5}, "energy_without_thermal_terms_by_ωB97M-V_kJ_per_mol": -48.9, "centre": "Ge2", "centre's_charge": 1.8, "centre's_neighbours": [{"atoms": "Ge2–F5", "group": "F, which leaves", "length_ang": 1.83, "bond_order": 0.53, "charge": -0.63, "hydrogen_bonds_accepted": 0}, {"atoms": "Ge2–O1", "group": "OH", "length_ang": 1.781, "bond_order": 0.77, "charge": -0.87, "hydrogen_bonds_accepted": 0, "angle_from_the_leaving_atom": 95}, {"atoms": "Ge2–O3", "group": "OH", "length_ang": 1.804, "bond_order": 0.7, "charge": -0.82, "hydrogen_bonds_accepted": 1, "angle_from_the_leaving_atom": 94}, {"atoms": "Ge2–O4", "group": "OH", "length_ang": 1.796, "bond_order": 0.72, "charge": -0.84, "hydrogen_bonds_accepted": 1, "angle_from_the_leaving_atom": 95}, {"atoms": "Ge2–O8", "group": "OH₂", "length_ang": 2.027, "bond_order": 0.38, "charge": -0.68, "hydrogen_bonds_accepted": 0, "angle_from_the_leaving_atom": 177}]}, {"point": "saddle 2", "what": "Between the two ends of its descents, Ge2–F5 breaks, H17 moves from O7 to O8 and H18 moves from O8 to F5.", "unstable_mode_per_cm": "170i", "that_mode_mostly_changes": ["Ge2–F5", "F5–H18", "O8–H18"], "free_energy_at_25_C_kJ_per_mol": {"ωB97M-V": 70.0, "PBE0-D3(BJ)": 66.6, "r²SCAN-D4": 56.2, "LC-ωPBE-D3(BJ)": 72.6, "ωB97M-V in C-PCM": 72.1}, "energy_without_thermal_terms_by_ωB97M-V_kJ_per_mol": 4.4, "centre": "Ge2", "centre's_charge": 1.78, "centre's_neighbours": [{"atoms": "Ge2–F5", "group": "F, which leaves", "length_ang": 2.28, "bond_order": 0.2, "charge": -0.57, "hydrogen_bonds_accepted": 1}, {"atoms": "Ge2–O1", "group": "OH", "length_ang": 1.773, "bond_order": 0.79, "charge": -0.86, "hydrogen_bonds_accepted": 0, "angle_from_the_leaving_atom": 81}, {"atoms": "Ge2–O3", "group": "OH", "length_ang": 1.785, "bond_order": 0.74, "charge": -0.83, "hydrogen_bonds_accepted": 1, "angle_from_the_leaving_atom": 81}, {"atoms": "Ge2–O4", "group": "OH", "length_ang": 1.823, "bond_order": 0.66, "charge": -0.81, "hydrogen_bonds_accepted": 1, "angle_from_the_leaving_atom": 175}, {"atoms": "Ge2–O7", "group": "OH", "length_ang": 1.792, "bond_order": 0.73, "charge": -0.85, "hydrogen_bonds_accepted": 1, "angle_from_the_leaving_atom": 81}], "other_changing_bonds": [{"atoms": "F5–H18", "length_ang": 1.161, "bond_order": 0.39}, {"atoms": "O8–H18", "length_ang": 1.189, "bond_order": 0.43}]}, {"point": "the products' complex", "molecules": "GeH₄O₄ + HF + H₃O⁺ + 2 H₂O", "energy_without_thermal_terms_by_ωB97M-V_kJ_per_mol": -18.3, "centre": "Ge2", "centre's_charge": 1.83, "centre's_neighbours": [{"atoms": "Ge2–F5", "group": "FH, which leaves", "length_ang": 4.688, "bond_order": 0, "charge": -0.56, "hydrogen_bonds_accepted": 1}, {"atoms": "Ge2–O1", "group": "OH", "length_ang": 1.776, "bond_order": 0.75, "charge": -0.82, "hydrogen_bonds_accepted": 1}, {"atoms": "Ge2–O3", "group": "OH", "length_ang": 1.77, "bond_order": 0.77, "charge": -0.83, "hydrogen_bonds_accepted": 1}, {"atoms": "Ge2–O4", "group": "OH", "length_ang": 1.766, "bond_order": 0.81, "charge": -0.85, "hydrogen_bonds_accepted": 0}, {"atoms": "Ge2–O7", "group": "OH", "length_ang": 1.783, "bond_order": 0.73, "charge": -0.81, "hydrogen_bonds_accepted": 1}], "imaginary_modes_counted_as_real_per_cm": ["8i"]}], "barrier": {"range_over_the_methods_kJ_per_mol": 16.4, "that_range_as_percent_of_ωB97M-V's_barrier": 23, "by_ωB97M-V_it_runs": "from the separate reactants to saddle 2", "its_parts_by_ωB97M-V_kJ_per_mol": {"energy_in_a_vacuum": -23.6, "the_continuum": 28.0, "zero_point_energy": 5.7, "thermal_enthalpy": -7.7, "minus_T_times_entropy": 67.6}, "the_same_rise_by_the_structures'_B3LYP-D4_kJ_per_mol": 64.6}, "rates": [{"barrier_by_ωB97M-V_kJ_per_mol": 70.0, "log10_of_the_rate_per_second_with_1_mol_per_L_of_etchant": {"ωB97M-V": 0.5, "PBE0-D3(BJ)": 1.1, "r²SCAN-D4": 2.9, "LC-ωPBE-D3(BJ)": 0.1, "ωB97M-V in C-PCM": 0.2}, "log10_of_the_dilute_rate_constant_from_the_separate_reactants_by_ωB97M-V_L_per_mol_s": 0.5}, {"celsius": 80, "barrier_by_ωB97M-V_kJ_per_mol": 82.2, "log10_of_the_rate_per_second_with_1_mol_per_L_of_etchant": {"ωB97M-V": 0.7, "PBE0-D3(BJ)": 1.2, "r²SCAN-D4": 2.8, "LC-ωPBE-D3(BJ)": 0.3, "ωB97M-V in C-PCM": 0.4}}, {"celsius": 160, "barrier_by_ωB97M-V_kJ_per_mol": 99.8, "log10_of_the_rate_per_second_with_1_mol_per_L_of_etchant": {"ωB97M-V": 0.9, "PBE0-D3(BJ)": 1.3, "r²SCAN-D4": 2.6, "LC-ωPBE-D3(BJ)": 0.6, "ωB97M-V in C-PCM": 0.7}}], "another_path": {"mechanism": "associative: the centre takes a new group, and the bond breaks afterwards", "points": ["the reactants' complex", "saddle 1", "intermediate 1", {"point": "saddle 3", "what": "Between the two ends of its descents, H20 moves from O1 to O9.", "unstable_mode_per_cm": "486i", "that_mode_mostly_changes": ["O9–H20", "O1–H20"], "free_energy_at_25_C_kJ_per_mol": {"ωB97M-V": 55.3, "PBE0-D3(BJ)": 49.0, "r²SCAN-D4": 36.5, "LC-ωPBE-D3(BJ)": 56.2, "ωB97M-V in C-PCM": 61.4}, "energy_without_thermal_terms_by_ωB97M-V_kJ_per_mol": -17.7, "note": "By ωB97M-V, with the thermal terms, it lies under a neighbouring minimum, and so is no barrier from that side.", "centre": "Ge2", "centre's_charge": 1.79, "centre's_neighbours": [{"atoms": "Ge2–F5", "group": "F, which leaves", "length_ang": 1.862, "bond_order": 0.49, "charge": -0.64, "hydrogen_bonds_accepted": 0}, {"atoms": "Ge2–O1", "group": "OH₂", "length_ang": 1.869, "bond_order": 0.56, "charge": -0.73, "hydrogen_bonds_accepted": 0, "angle_from_the_leaving_atom": 86}, {"atoms": "Ge2–O3", "group": "OH", "length_ang": 1.821, "bond_order": 0.66, "charge": -0.8, "hydrogen_bonds_accepted": 1, "angle_from_the_leaving_atom": 89}, {"atoms": "Ge2–O4", "group": "OH", "length_ang": 1.791, "bond_order": 0.76, "charge": -0.87, "hydrogen_bonds_accepted": 0, "angle_from_the_leaving_atom": 91}, {"atoms": "Ge2–O6", "group": "OH", "length_ang": 1.845, "bond_order": 0.62, "charge": -0.85, "hydrogen_bonds_accepted": 1, "angle_from_the_leaving_atom": 176}], "other_changing_bonds": [{"atoms": "O1–H20", "length_ang": 1.195, "bond_order": 0.43}, {"atoms": "O9–H20", "length_ang": 1.22, "bond_order": 0.41}]}, {"point": "intermediate 2", "what": "an adduct", "molecules": "GeH₄O₄F⁻ + 2 H₃O⁺ + H₂O", "free_energy_at_25_C_kJ_per_mol": {"ωB97M-V": 62.2, "PBE0-D3(BJ)": 56.5, "r²SCAN-D4": 44.2, "LC-ωPBE-D3(BJ)": 63.7, "ωB97M-V in C-PCM": 71.5}, "energy_without_thermal_terms_by_ωB97M-V_kJ_per_mol": -18.5, "centre": "Ge2", "centre's_charge": 1.78, "centre's_neighbours": [{"atoms": "Ge2–F5", "group": "F, which leaves", "length_ang": 1.872, "bond_order": 0.48, "charge": -0.65, "hydrogen_bonds_accepted": 0}, {"atoms": "Ge2–O1", "group": "OH", "length_ang": 1.83, "bond_order": 0.64, "charge": -0.8, "hydrogen_bonds_accepted": 1, "angle_from_the_leaving_atom": 87}, {"atoms": "Ge2–O3", "group": "OH", "length_ang": 1.836, "bond_order": 0.63, "charge": -0.8, "hydrogen_bonds_accepted": 1, "angle_from_the_leaving_atom": 88}, {"atoms": "Ge2–O4", "group": "OH", "length_ang": 1.796, "bond_order": 0.75, "charge": -0.88, "hydrogen_bonds_accepted": 0, "angle_from_the_leaving_atom": 91}, {"atoms": "Ge2–O6", "group": "OH", "length_ang": 1.855, "bond_order": 0.61, "charge": -0.85, "hydrogen_bonds_accepted": 1, "angle_from_the_leaving_atom": 176}]}, {"point": "saddle 4", "what": "Between the two ends of its descents, Ge2–F5 breaks and H18 moves from O8 to F5.", "unstable_mode_per_cm": "173i", "that_mode_mostly_changes": ["Ge2–F5", "F5–H18", "O8–H18"], "free_energy_at_25_C_kJ_per_mol": {"ωB97M-V": 72.9, "PBE0-D3(BJ)": 69.5, "r²SCAN-D4": 60.1, "LC-ωPBE-D3(BJ)": 76.4, "ωB97M-V in C-PCM": 85.1}, "energy_without_thermal_terms_by_ωB97M-V_kJ_per_mol": 0.4, "centre": "Ge2", "centre's_charge": 1.78, "centre's_neighbours": [{"atoms": "Ge2–F5", "group": "F, which leaves", "length_ang": 2.311, "bond_order": 0.18, "charge": -0.58, "hydrogen_bonds_accepted": 1}, {"atoms": "Ge2–O1", "group": "OH", "length_ang": 1.793, "bond_order": 0.73, "charge": -0.89, "hydrogen_bonds_accepted": 0, "angle_from_the_leaving_atom": 178}, {"atoms": "Ge2–O3", "group": "OH", "length_ang": 1.793, "bond_order": 0.72, "charge": -0.83, "hydrogen_bonds_accepted": 1, "angle_from_the_leaving_atom": 80}, {"atoms": "Ge2–O4", "group": "OH", "length_ang": 1.774, "bond_order": 0.79, "charge": -0.86, "hydrogen_bonds_accepted": 0, "angle_from_the_leaving_atom": 79}, {"atoms": "Ge2–O9", "group": "OH", "length_ang": 1.809, "bond_order": 0.68, "charge": -0.8, "hydrogen_bonds_accepted": 1, "angle_from_the_leaving_atom": 79}], "other_changing_bonds": [{"atoms": "F5–H18", "length_ang": 1.167, "bond_order": 0.38}, {"atoms": "O8–H18", "length_ang": 1.182, "bond_order": 0.44}]}, "the products' complex"], "barrier_at_25_C_kJ_per_mol": {"ωB97M-V": 72.9, "PBE0-D3(BJ)": 69.5, "r²SCAN-D4": 60.1, "LC-ωPBE-D3(BJ)": 76.4, "ωB97M-V in C-PCM": 85.1}}, "net_reaction": {"about": "That bond's reaction with the neutral reagent, between separate molecules in the continuum with no explicit water, each at 1 mol/L but for water, which is pure. Against eight measured equilibria, ωB97M-V's net reactions are 28 kJ/mol (109%) too favourable for the four in which HF replaces a borate's OH, and 6 (47%) off on average for the rest. Against the NBS tables (Wagman et al., J. Phys. Chem. Ref. Data 11, Suppl. 2, 1982), ωB97M-V in SMD hydrates a lone HF 14 kJ/mol (43%) too weakly, and a water 4 kJ/mol (16%) too strongly, which by itself makes the side with HF too high.", "smiles": "O + [OH][Ge]([OH])([OH])[F] >> F + [OH][Ge]([OH])([OH])[OH]", "free_energy_at_25_C_kJ_per_mol": {"ωB97M-V": 21.9, "PBE0-D3(BJ)": 20.6, "r²SCAN-D4": 23.5, "LC-ωPBE-D3(BJ)": 21.7, "CCSD(T)": 18.6, "ωB97M-V in C-PCM": 19.1}, "energy_without_thermal_terms_by_ωB97M-V_kJ_per_mol": 28.1}, "other_saddles_or_held_points": {"about": "These are the structures' own B3LYP-D4 energies, with no thermal terms, above the reactants' complex. None is on the paths above.", "list": [{"between": ["the reactants' complex", "an adduct"], "is_a_saddle": true, "energy_kJ_per_mol": 35.7, "changing_bonds_ang": ["Ge–O 2.66", "O–H 1.21", "O–H 1.21"]}]}, "starts_in_the_search": 9015, "series": ["Ge(OH)₃ bound to a bridge or a halogen, in which what changes is the group that leaves", "Ge(OH)₃–F with each etchant"], "structures_ang": {"the separate cluster": ["O -1.781 -0.289 -0.417", "Ge -0.062 -0.138 -0.096", "O 0.201 -1.161 1.311", "O 0.400 1.558 0.034", "F 0.855 -0.821 -1.442", "H -2.091 0.292 -1.131", "H 1.116 -1.128 1.640", "H 1.362 1.688 0.101"], "the reactants' complex": ["O 1.998 1.010 -0.468", "Ge 1.587 0.572 1.194", "O 1.475 -1.193 1.281", "O 0.232 1.508 1.769", "F 2.924 1.081 2.215", "O -1.605 -0.430 -1.204", "O -2.220 0.466 1.193", "O -0.151 1.440 -2.137", "O -0.058 -2.386 -0.683", "H 2.705 0.463 -0.851", "H 1.270 -1.530 2.171", "H -0.654 1.110 1.563", "H -1.032 0.324 -1.624", "H 0.093 1.324 -3.069", "H -1.901 -0.100 -0.298", "H -2.925 1.135 1.212", "H -2.505 -0.227 1.812", "H -0.978 -1.235 -1.033", "H 0.686 1.338 -1.625", "H 0.548 -2.031 0.009", "H 0.512 -2.638 -1.427"], "saddle 1": ["O -1.036 -0.760 3.082", "Ge -0.823 -1.308 1.424", "O -1.812 -0.465 0.209", "O 0.797 -1.627 0.797", "F -1.498 -2.929 1.504", "O -0.576 0.360 -1.939", "O 1.027 -1.602 -1.989", "O 0.635 1.041 1.425", "O 0.761 2.404 -1.032", "H -0.695 0.144 3.194", "H -2.550 0.047 0.584", "H 1.283 -0.779 0.886", "H -0.043 1.176 -1.658", "H 0.721 1.601 0.623", "H 0.091 -0.431 -2.049", "H 0.676 -2.381 -2.449", "H 0.985 -1.817 -1.029", "H 1.239 1.418 2.081", "H -1.134 0.105 -1.138", "H 0.306 3.259 -1.111", "H 1.644 2.544 -1.414"], "intermediate 1": ["O -0.718 -0.261 3.173", "Ge -0.656 -0.682 1.444", "O -1.740 0.120 0.247", "O 0.744 -1.605 0.797", "F -1.735 -2.151 1.607", "O -0.579 0.558 -2.038", "O 1.066 -1.347 -1.927", "O 0.463 1.000 1.285", "O 0.987 2.363 -0.971", "H -1.214 -0.937 3.664", "H -2.557 -0.396 0.136", "H 0.598 -2.557 0.927", "H 0.004 1.341 -1.793", "H 0.662 1.449 0.415", "H 0.078 -0.255 -2.087", "H 0.784 -2.170 -2.356", "H 1.011 -1.517 -0.953", "H 1.292 0.986 1.794", "H -1.123 0.393 -1.195", "H 0.718 3.295 -0.915", "H 1.916 2.372 -1.254"], "saddle 2": ["O 0.001 -1.921 2.126", "Ge -0.005 -0.709 0.832", "O -1.158 -0.849 -0.522", "O -0.910 0.615 1.699", "F 0.968 -2.429 -0.306", "O -1.932 1.463 -1.730", "O 1.557 0.078 0.442", "O 3.020 -1.581 -1.041", "O -1.582 2.679 0.410", "H 0.469 -2.724 1.842", "H -0.877 -1.548 -1.136", "H -0.601 0.766 2.606", "H -1.695 0.560 -1.394", "H -2.865 1.416 -1.991", "H 1.573 0.998 0.757", "H -0.840 3.305 0.331", "H 2.848 -0.693 -0.641", "H 1.996 -2.100 -0.734", "H 3.061 -1.455 -2.006", "H -1.759 2.244 -0.546", "H -1.270 1.882 1.002"], "the products' complex": ["O 1.544 0.428 1.433", "Ge 0.209 1.492 0.945", "O -1.308 0.662 1.323", "O 0.474 3.031 1.769", "F 1.279 -2.127 -1.835", "O 1.812 -2.076 0.476", "O 0.061 1.674 -0.823", "O -0.645 -0.465 -2.154", "O -2.390 -1.122 -0.464", "H 2.396 0.888 1.529", "H -1.414 0.458 2.268", "H -0.160 3.718 1.499", "H 1.699 -1.157 0.839", "H 1.512 -2.111 -0.793", "H 1.208 -2.644 0.983", "H 0.108 -1.130 -2.078", "H 0.748 2.238 -1.219", "H -1.412 -0.790 -1.519", "H -0.319 0.391 -1.727", "H -2.110 -0.502 0.253", "H -3.292 -0.856 -0.706"], "saddle 3": ["O -0.052 1.471 1.110", "Ge -1.367 0.906 -0.092", "O -1.780 -0.867 -0.147", "O -2.246 2.156 -1.027", "F -2.552 1.090 1.334", "O -0.112 0.644 -1.418", "O -0.012 -2.657 -0.258", "O 1.809 -1.038 -0.896", "O 2.135 0.460 1.266", "H -0.412 1.618 2.002", "H -2.463 -1.077 0.511", "H -2.988 2.508 -0.509", "H 2.215 -0.141 0.471", "H 1.140 -0.359 -1.230", "H 0.130 -3.040 0.626", "H -0.774 -1.942 -0.185", "H 2.433 -1.226 -1.614", "H 0.835 -2.111 -0.517", "H 0.194 1.487 -1.788", "H 1.037 0.984 1.179", "H 2.830 1.135 1.181"], "intermediate 2": ["O 0.048 1.587 1.104", "Ge -1.291 1.002 0.002", "O -1.752 -0.774 0.057", "O -2.246 2.119 -1.029", "F -2.473 1.280 1.427", "O -0.027 0.722 -1.327", "O -0.042 -2.575 -0.012", "O 1.820 -0.992 -0.757", "O 2.265 0.470 1.280", "H -0.311 1.804 1.981", "H -2.421 -0.934 0.744", "H -3.029 2.432 -0.548", "H 2.255 -0.167 0.473", "H 1.152 -0.319 -1.121", "H 0.795 -2.082 -0.342", "H -0.807 -1.830 0.012", "H 2.472 -1.184 -1.450", "H -0.279 -3.246 -0.677", "H -0.448 0.590 -2.190", "H 1.335 0.982 1.227", "H 2.984 1.115 1.147"], "saddle 4": ["O -0.992 1.641 2.309", "Ge -1.283 0.773 0.768", "O -0.075 1.622 -0.249", "O -3.013 1.060 0.497", "F -1.596 -0.346 -1.230", "O 2.021 0.036 -0.824", "O 1.699 -1.336 1.275", "O 0.266 -1.226 -2.361", "O -0.807 -0.906 1.241", "H -1.626 1.397 3.002", "H 0.207 2.443 0.191", "H -3.305 0.631 -0.325", "H 1.361 0.759 -0.641", "H 2.859 0.456 -1.076", "H 0.273 -0.950 -3.294", "H 2.123 -0.947 2.063", "H 1.978 -0.781 0.443", "H -0.683 -0.776 -1.816", "H 1.061 -0.807 -1.924", "H 0.676 -1.188 1.351", "H -1.144 -1.555 0.599"]}, "run_times": ["search by a learned potential (OrbMol-v2) plus a model of solvation, 2 runs (13 to 21 atoms): 310 to 1,619 s each on 16 vCPUs (AMD EPYC).", "convergence of saddles, with the descents to their ends, by B3LYP-D4 in C-PCM water, in PySCF, 6 runs (21 atoms): 355 to 628 s each on 8 vCPUs (AMD EPYC).", "relaxation of the lowest candidates by B3LYP-D4 in C-PCM water, in PySCF, 4 runs (21 atoms): 250 to 380 s each on 8 vCPUs (AMD EPYC).", "vibrations by B3LYP-D4 in C-PCM water, in PySCF, 8 runs (21 atoms): 349 to 525 s each on 16 vCPUs (AMD EPYC, Intel Xeon).", "search by a learned potential (OrbMol-v2) plus a model of solvation, 4 runs (2 to 9 atoms): 10 to 198 s each on 4 vCPUs (AMD EPYC, Intel Xeon).", "relaxation of the lowest candidates by B3LYP-D4 in C-PCM water, in PySCF, 5 runs (2 to 13 atoms): 12 to 107 s each on 4 vCPUs (AMD EPYC, Intel Xeon).", "vibrations by B3LYP-D4 in C-PCM water, in PySCF, 5 runs (2 to 13 atoms): 7 to 149 s each on 4 vCPUs (AMD EPYC, Intel Xeon).", "def2-TZVPD single points in PySCF, in four functionals in SMD water, and in ωB97M-V also in C-PCM and a vacuum, 13 runs (2 to 21 atoms): 11 to 697 s each on 4 vCPUs (AMD EPYC)."]}